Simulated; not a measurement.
{"series": "Loss of X from PdX as a radical, in the gas", "what_changes": "the ligand X", "about": "These values are gathered from the members' own records, and the series may have further members that aren't given here. A pair of members is compared in the methods that have both. The methods disagree on it if two put it in opposite orders, each by more than any stated margin, and it's otherwise too close to tell if one is within that margin. Signs are counted likewise. A percentage is null where the mean size is within the margin. Agreement between methods doesn't show that they're right.", "quantities": [{"quantity": "the reaction's enthalpy at 298 K, in kJ/mol", "methods_and_checks": ["Single points, in Gaussian bases, on PBE0-D3(BJ) structures, with shared vibrational and spin–orbit terms. CCSD(T) is in a triple-zeta basis, with MP2's correction to quadruple zeta. A member may never have been made. The check that follows covers only the members that are marked as within it. On 30 measured transition metals' bond enthalpies (nearly all to F, Cl or methyl, and none of them to Zr or Hf), ωB97M-V is off by a mean of 18 kJ/mol (4.8%), and passes the marks that were set beforehand."], "members": [{"member": "PdCl (X = Cl)", "ωB97M-V": 273.1, "PBE0-D3(BJ)": 290.0, "r²SCAN-D4": 314.3, "ωB97M(2)": 274.2, "CCSD(T)": 274.8}, {"member": "PdBr (X = Br)", "ωB97M-V": 219.3, "PBE0-D3(BJ)": 246.4, "r²SCAN-D4": 270.7, "ωB97M(2)": 232.7, "CCSD(T)": 234.4}, {"member": "PdI (X = I)", "ωB97M-V": 172.5, "PBE0-D3(BJ)": 203.5, "r²SCAN-D4": 224.9, "ωB97M(2)": 190.1, "CCSD(T)": 191.1}], "agreement": {"margin": 4.0, "all methods": {"on_each_member's_sign": {"agree": 3, "disagree": 0}, "on_each_pair's_order": {"agree": 3, "disagree": 0}}, "PBE0-D3(BJ) against ωB97M-V": {"on_each_member's_sign": {"agree": 3, "disagree": 0}, "on_each_pair's_order": {"agree": 3, "disagree": 0}, "mean_difference": 25.0, "mean_absolute_difference_as_percent_of_the_mean_size": 11.3, "mean_absolute_difference_in_changes_between_members_as_percent_of_their_mean_size": 14.0}, "r²SCAN-D4 against ωB97M-V": {"on_each_member's_sign": {"agree": 3, "disagree": 0}, "on_each_pair's_order": {"agree": 3, "disagree": 0}, "mean_difference": 48.3, "mean_absolute_difference_as_percent_of_the_mean_size": 21.8, "mean_absolute_difference_in_changes_between_members_as_percent_of_their_mean_size": 11.1}, "ωB97M(2) against ωB97M-V": {"on_each_member's_sign": {"agree": 3, "disagree": 0}, "on_each_pair's_order": {"agree": 3, "disagree": 0}, "mean_difference": 10.7, "mean_absolute_difference_as_percent_of_the_mean_size": 4.8, "mean_absolute_difference_in_changes_between_members_as_percent_of_their_mean_size": 16.4}, "CCSD(T) against ωB97M-V": {"on_each_member's_sign": {"agree": 3, "disagree": 0}, "on_each_pair's_order": {"agree": 3, "disagree": 0}, "mean_difference": 11.8, "mean_absolute_difference_as_percent_of_the_mean_size": 5.3, "mean_absolute_difference_in_changes_between_members_as_percent_of_their_mean_size": 16.8}}}, {"quantity": "the length of the bond that breaks, in Å", "methods_and_checks": ["Relaxed in PBE0-D3(BJ), in the DFT code. On 33 measured gas-phase bond lengths, PBE0-D3(BJ) is off by a mean of 0.009 Å (0.5%), and passes the marks that were set beforehand."], "members": [{"member": "PdCl (X = Cl)", "PBE0-D3(BJ)": 2.232}, {"member": "PdBr (X = Br)", "PBE0-D3(BJ)": 2.358}, {"member": "PdI (X = I)", "PBE0-D3(BJ)": 2.519}]}]}